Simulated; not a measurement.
{"material": "RuAl(110) on LiCl(001) (rock salt structure)", "family": "metal films on oxides and halides", "design": {"metal": "RuAl(110)", "substrate": "LiCl(001)"}, "interface": "RuAl(110) on LiCl(001) (rock salt structure)", "metal_structure": "caesium chloride", "model": "A clean film on a clean face, at 0 K. It is strained to a common cell with at least six of its atoms to a layer, and never to a smaller one or a multiple of that, even where the two lattices match, so it usually meets the face at many different sites. The work of adhesion is the work to part them, or twice the metal's surface energy if that is less. The contact angle follows from it by the Young–Dupré equation.", "method": "r²SCAN+rVV10 with PAW at 450 eV, in the DFT code. The learned potential PET-MAD searched for the face's reconstruction and the film's placing, and DFT relaxed the lowest that it found, with the ceramic's lower half held and the film's outer layers rigid. There is no dipole correction. Each material's crystal and surface energy, and an insulator's band edges, were calculated once beforehand, and aren't among this design's timed runs.", "check_against_measurements": {"summary": "The work of adhesion was compared with published wetting, mostly read at second hand (Harding 1970, Ogino 1973, Li 1992, Gladkikh 2015, and others). Nearly all is of liquid drops, whose works were divided by 0.78, the median ratio of the liquids' measured tensions to the calculated surface energies. On 46 pairs, changes were 0.73 J/m² off, against 0.84 for predicting none, but changes of substrate alone were no better than predicting none, and Fe, Co and Ni on silica came out about 1 J/m² too low. So the least change is supported only for a change of metal. A single contact angle, fitted to all pairs, does better, at 0.60. Pairs that reacted in the laboratory were left out, though some are allowed here, such as Ti on MgO. The angle was not scored, and the height and the barrier are unchecked. Three pairs that were found later, on Y₂O₃ and BaTiO₃, were missed by 0.4 to 0.6 J/m², and leave those figures nearly as they are. Only 16 of the listed crystals were compared, so the rest are unchecked, as are films of Sb, Bi and compounds.", "properties": {"work of adhesion": {"bar": "missed, with an error in a change of 0.73 J/m² where at most 0.45 was allowed, and 73% of signs right where 80% were needed", "least_change_taken_as_resolved": "0.8 J/m²"}}, "failed": {"a work of adhesion's change between two substrates": "an error in a change of 0.68 J/m², against a bar of 0.45 and 0.60 for predicting no change"}}, "warnings": ["The film is perfectly ordered, and none of its elements is let gather at a face. Its contact angle is only formal."], "work_of_adhesion_J_per_m2": 0.48, "work_to_part_J_per_m2": 0.48, "work_to_part_before_sides_relax_J_per_m2": 0.62, "work_to_part_by_PET_MAD_J_per_m2": 0.3, "given_back_as_sides_relax_J_per_m2": {"film": 0.08, "ceramic": 0.06}, "contact_angle_degrees": 145, "metal_surface_energy_J_per_m2": 2.7, "ceramic_surface_energy_mean_of_both_faces_J_per_m2": 0.29, "first_layer_above_highest_ceramic_atom_angstrom": 2.77, "first_layer_to_nearest_ceramic_atom": {"Al–Cl": {"least_angstrom": 3.15, "mean_angstrom": 3.36, "film_atoms": 6, "film_atoms_near_the_least": 4, "near_means_within_angstrom": 0.35}, "Al–Li": {"least_angstrom": 3.01, "mean_angstrom": 3.25, "film_atoms": 6, "film_atoms_near_the_least": 4, "near_means_within_angstrom": 0.35}, "Ru–Cl": {"least_angstrom": 2.64, "mean_angstrom": 3.08, "film_atoms": 6, "film_atoms_near_the_least": 4, "near_means_within_angstrom": 0.35}, "Ru–Li": {"least_angstrom": 3.11, "mean_angstrom": 3.25, "film_atoms": 6, "film_atoms_near_the_least": 4, "near_means_within_angstrom": 0.35}}, "in_the_top_angstrom_of_a_cell_of_the_bare_face": "1 Cl and 1 Li", "area_angstrom2": 77.4, "film_principal_strains": [0.0449, -0.0149], "angle_as_laid_between_film_shortest_in_plane_bond_and_face_shortest_repeat_degrees": 26.6, "k_mesh": [5, 2, 1], "electron_barrier_with_HSE06_edges_eV": 3.67, "ceramic_HSE06_gap_on_its_mesh_eV": 7.91, "barrier_range_over_the_middle_atoms_eV": 0.28, "barrier_definition": "The bulk's HSE06 conduction edge, lined up on the electrostatic potential at the slab's middle atoms, less the slab's r²SCAN+rVV10 Fermi level. The range is the span of those atoms' line-ups. That span is between single sites of a thin, relaxed slab, and isn't the mean's error. In 173 test designs the innermost atoms alone moved the mean by at most about 0.25 eV.", "bulk_HSE06_and_r2SCAN_edges_seconds_on_16_CPUs": 10, "crystals": ["LiCl is indexed in Fm-3m, with a = 5.080 Å, as DFT relaxed it. It started from the Crystallography Open Database's entry 1010326, which PET-MAD relaxed first.", "RuAl is indexed in Pm-3m, with a = 2.977 Å, as DFT relaxed it. It started from the Crystallography Open Database's entry 1527371, which PET-MAD relaxed first."], "structure_relaxed_by_PET_MAD": {"cell_angstrom": [[3.592, 3.592, 0.0], [-10.776, 10.776, 0.0], [0.0, 0.0, 27.924]], "elements": ["Cl", "Cl", "Cl", "Cl", "Cl", "Cl", "Li", "Li", "Li", "Li", "Li", "Li", "Cl", "Cl", "Cl", "Cl", "Cl", "Cl", "Li", "Li", "Li", "Li", "Li", "Li", "Cl", "Cl", "Cl", "Cl", "Cl", "Cl", "Li", "Li", "Li", "Li", "Li", "Li", "Cl", "Cl", "Cl", "Cl", "Cl", "Cl", "Li", "Li", "Li", "Li", "Li", "Li", "Al", "Al", "Al", "Al", "Al", "Al", "Ru", "Ru", "Ru", "Ru", "Ru", "Ru", "Al", "Al", "Al", "Al", "Al", "Al", "Ru", "Ru", "Ru", "Ru", "Ru", "Ru", "Al", "Al", "Al", "Al", "Al", "Al", "Ru", "Ru", "Ru", "Ru", "Ru", "Ru", "Al", "Al", "Al", "Al", "Al", "Al", "Ru", "Ru", "Ru", "Ru", "Ru", "Ru"], "positions_angstrom": [[-5.389, 8.977, 5.5], [-5.389, 12.569, 5.5], [-1.797, 5.385, 5.5], [-1.797, 8.977, 5.5], [-8.981, 12.569, 5.5], [1.795, 5.385, 5.5], [-3.594, 10.773, 5.667], [-7.186, 10.773, 5.667], [-0.002, 7.181, 5.667], [-3.594, 7.181, 5.667], [-7.186, 14.365, 5.667], [-0.002, 3.589, 5.667], [-7.184, 7.184, 8.105], [-7.184, 10.776, 8.105], [-3.592, 3.592, 8.105], [-3.592, 7.184, 8.105], [0.0, 0.0, 8.105], [-0.0, 3.592, 8.105], [-5.388, 8.98, 8.105], [-8.98, 8.98, 8.105], [-1.796, 5.388, 8.105], [-5.388, 5.388, 8.105], [1.796, 1.796, 8.105], [-1.796, 1.796, 8.105], [-5.422, 8.976, 10.776], [-8.962, 9.001, 10.779], [-1.859, 5.406, 10.683], [-5.473, 5.396, 10.764], [1.87, 1.806, 10.765], [-1.745, 1.795, 10.677], [-7.208, 7.175, 10.588], [-7.183, 10.812, 10.588], [-3.633, 3.591, 10.639], [-3.638, 7.159, 10.566], [0.033, 0.051, 10.547], [0.019, 3.625, 10.642], [-3.682, 10.727, 13.468], [-7.119, 10.854, 13.479], [-0.061, 7.131, 13.18], [-3.757, 7.06, 13.517], [3.746, 3.764, 13.528], [0.048, 3.674, 13.172], [-5.427, 8.965, 13.267], [-5.37, 12.584, 13.279], [-1.869, 5.324, 13.172], [-1.863, 8.909, 13.349], [1.861, 1.896, 13.353], [1.862, 5.476, 13.146], [-2.66, 8.232, 16.264], [0.301, 7.586, 16.214], [-2.077, 12.371, 16.286], [-8.151, 13.451, 16.259], [-5.143, 12.901, 16.285], [-7.521, 17.695, 16.21], [-0.808, 9.958, 16.057], [-1.466, 5.748, 16.224], [-3.866, 10.579, 16.006], [-6.408, 15.319, 16.063], [-6.943, 11.104, 16.012], [-9.341, 15.939, 16.227], [-2.388, 10.273, 18.171], [0.577, 9.677, 18.222], [-5.406, 10.842, 18.171], [-7.796, 15.603, 18.224], [-4.832, 15.005, 18.172], [-10.794, 16.232, 18.271], [-1.199, 7.881, 18.263], [-8.997, 18.028, 18.26], [-4.186, 8.483, 18.267], [-6.625, 13.202, 18.265], [-3.61, 12.638, 18.27], [-9.611, 13.808, 18.259], [-2.712, 8.15, 20.319], [0.281, 7.551, 20.319], [-2.113, 12.341, 20.319], [-8.1, 13.538, 20.319], [-5.107, 12.939, 20.319], [-7.501, 17.729, 20.319], [-0.916, 9.946, 20.319], [-1.515, 5.755, 20.319], [-3.909, 10.545, 20.319], [-6.304, 15.334, 20.319], [-6.903, 11.143, 20.319], [-9.297, 15.933, 20.319], [-2.413, 10.245, 22.424], [0.581, 9.647, 22.424], [-5.406, 10.844, 22.424], [-7.801, 15.633, 22.424], [-4.807, 15.035, 22.424], [-10.794, 16.232, 22.424], [-1.215, 7.851, 22.424], [-8.998, 18.028, 22.424], [-4.209, 8.449, 22.424], [-6.603, 13.239, 22.424], [-3.61, 12.64, 22.424], [-9.597, 13.837, 22.424]]}, "structure_relaxed_by_DFT": {"cell_angstrom": [[3.592, 3.592, 0.0], [-10.776, 10.776, 0.0], [0.0, 0.0, 27.924]], "elements": ["Cl", "Cl", "Cl", "Cl", "Cl", "Cl", "Li", "Li", "Li", "Li", "Li", "Li", "Cl", "Cl", "Cl", "Cl", "Cl", "Cl", "Li", "Li", "Li", "Li", "Li", "Li", "Cl", "Cl", "Cl", "Cl", "Cl", "Cl", "Li", "Li", "Li", "Li", "Li", "Li", "Cl", "Cl", "Cl", "Cl", "Cl", "Cl", "Li", "Li", "Li", "Li", "Li", "Li", "Al", "Al", "Al", "Al", "Al", "Al", "Ru", "Ru", "Ru", "Ru", "Ru", "Ru", "Al", "Al", "Al", "Al", "Al", "Al", "Ru", "Ru", "Ru", "Ru", "Ru", "Ru", "Al", "Al", "Al", "Al", "Al", "Al", "Ru", "Ru", "Ru", "Ru", "Ru", "Ru", "Al", "Al", "Al", "Al", "Al", "Al", "Ru", "Ru", "Ru", "Ru", "Ru", "Ru"], "positions_angstrom": [[-5.389, 8.977, 5.5], [-5.389, 12.569, 5.5], [-1.797, 5.385, 5.5], [-1.797, 8.977, 5.5], [-8.981, 12.569, 5.5], [1.795, 5.385, 5.5], [-3.594, 10.773, 5.667], [-7.186, 10.773, 5.667], [-0.002, 7.181, 5.667], [-3.594, 7.181, 5.667], [-7.186, 14.365, 5.667], [-0.002, 3.589, 5.667], [-7.184, 7.184, 8.105], [-7.184, 10.776, 8.105], [-3.592, 3.592, 8.105], [-3.592, 7.184, 8.105], [0.0, 0.0, 8.105], [0.0, 3.592, 8.105], [-5.388, 8.98, 8.105], [-8.98, 8.98, 8.105], [-1.796, 5.388, 8.105], [-5.388, 5.388, 8.105], [1.796, 1.796, 8.105], [-1.796, 1.796, 8.105], [-5.419, 8.982, 10.725], [-8.955, 8.993, 10.724], [-1.849, 5.404, 10.615], [-5.469, 5.396, 10.691], [1.872, 1.803, 10.684], [-1.752, 1.796, 10.612], [-7.203, 7.175, 10.666], [-7.173, 10.803, 10.665], [-3.612, 3.58, 10.61], [-3.638, 7.149, 10.679], [0.04, 0.051, 10.677], [0.017, 3.615, 10.608], [-3.662, 10.757, 13.384], [-7.134, 10.828, 13.385], [-0.054, 7.144, 13.071], [-3.735, 7.09, 13.364], [3.72, 3.721, 13.35], [0.045, 3.651, 13.057], [-5.406, 8.996, 13.266], [-5.388, 12.578, 13.272], [-1.833, 5.322, 13.159], [-1.841, 8.919, 13.282], [1.84, 1.884, 13.284], [1.834, 5.467, 13.152], [-2.639, 8.244, 16.232], [0.311, 7.584, 16.172], [-2.068, 12.361, 16.262], [-8.167, 13.428, 16.228], [-5.147, 12.9, 16.26], [-7.526, 17.684, 16.169], [-0.78, 9.961, 16.048], [-1.453, 5.748, 16.218], [-3.862, 10.567, 16.005], [-6.434, 15.303, 16.052], [-6.946, 11.106, 16.008], [-9.35, 15.922, 16.222], [-2.374, 10.268, 18.151], [0.579, 9.673, 18.224], [-5.404, 10.837, 18.145], [-7.794, 15.594, 18.227], [-4.842, 14.999, 18.153], [-10.793, 16.226, 18.279], [-1.189, 7.864, 18.23], [-8.996, 18.021, 18.227], [-4.176, 8.478, 18.235], [-6.633, 13.196, 18.234], [-3.608, 12.632, 18.234], [-9.618, 13.812, 18.228], [-2.71, 8.144, 20.285], [0.283, 7.545, 20.285], [-2.112, 12.335, 20.285], [-8.098, 13.532, 20.285], [-5.105, 12.933, 20.285], [-7.5, 17.723, 20.285], [-0.914, 9.94, 20.285], [-1.513, 5.749, 20.285], [-3.908, 10.539, 20.285], [-6.302, 15.328, 20.285], [-6.901, 11.137, 20.285], [-9.296, 15.927, 20.285], [-2.411, 10.239, 22.39], [0.582, 9.641, 22.39], [-5.404, 10.838, 22.39], [-7.799, 15.627, 22.39], [-4.806, 15.029, 22.39], [-10.792, 16.226, 22.39], [-1.214, 7.845, 22.39], [-8.996, 18.022, 22.39], [-4.207, 8.443, 22.39], [-6.602, 13.233, 22.39], [-3.608, 12.634, 22.39], [-9.595, 13.831, 22.39]]}, "run_times": ["search of a film's placings with PET-MAD (96 atoms): 55 s on 16 vCPUs (Intel Xeon).", "r²SCAN+rVV10 relaxation of a slab, 5 runs (48 to 96 atoms): 35 to 140 s each on 16 vCPUs (AMD EPYC).", "r²SCAN+rVV10 levels of a slab (96 atoms): 44 s on 16 vCPUs (Intel Xeon)."]}